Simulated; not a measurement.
{"formula": "CaGaSn2", "space_group": "I4/mmm", "property": "relaxed structure and formation energy", "method": {"name": "r²SCAN", "program": "dft", "known_error": "On alloys and other crystals with few anions or none in our tests, it missed measured formation enthalpies by 0.05 eV per atom and volumes by 1.5% on average. Its competing phases and elements may have used any of our builds. Put on one zero, their energies agreed within 0.13 meV per atom in nine of ten, but about one magnetic run in fifty ended in another state."}, "notes": ["A learned potential took the relaxation's first steps, and DFT finished it. No distortion of lower symmetry was looked for, except any that an order of spins or orbitals brings, so the crystal may be unstable against one.", "The values with spin–orbit coupling rest on a further run, with no atom moved. All the others leave it out.", "The hull is built from a list of measured and predicted phases of these elements, in the same method. Most of those were relaxed by a learned potential and then loosely by DFT, which in a few left the potential's cell as it was.", "The states at the Fermi level are averaged over about 0.1 eV.", "The formation energy is relative to fcc Ca, α-Ga and grey Sn.", "Our list of phases has no other structure of this formula, so none was compared.", "r²SCAN puts grey tin, the reference for Sn, about 0.1 eV per atom too far below white tin, the metal (against the real difference in Mehl et al., arXiv:2010.07168). So a metal's formation energy can be about 0.1 eV too high for each Sn atom, as our fit to measured intermetallics also finds, with a wide scatter. That changes its energy above the hull only where elemental Sn is a competing phase."], "structure": {"cell": {"a": 4.464, "c": 9.902}, "sites": [["Ca", "2a", 0, 0, 0], ["Ga", "2b", 0, 0, 0.5], ["Sn", "4d", 0, 0.5, 0.25]], "relaxed_in": "r²SCAN", "before_relaxation": {"source": "a calculated one from the Alexandria database", "space_group": "I4/mmm", "cell": {"a": 4.524, "c": 9.878}, "sites": [["Ca", "2a", 0, 0, 0], ["Ga", "2b", 0, 0, 0.5], ["Sn", "4d", 0, 0.5, 0.25]]}}, "values": {"formation_energy_eV_per_atom": -0.318, "energy_above_hull_meV_per_atom": 128, "cohesive_energy_eV_per_atom": 3.18, "band_gap_eV": 0.0, "states_at_fermi_level_per_eV_per_atom": 0.43, "unenhanced_sommerfeld_coefficient_mJ_per_K2_per_mol_of_atoms": 1.01, "density_g_per_cm3": 5.84, "volume_Å3_per_atom": 24.66, "magnetic_order": "none", "formation_energy_with_spin_orbit_eV_per_atom": -0.318, "band_gap_with_spin_orbit_eV": 0.0, "states_at_fermi_level_with_spin_orbit_per_eV_per_atom": 0.43, "dimensions_of_bonding": 3, "is_polar": false, "nearest_neighbours_Å": {"Ca–Ga": 3.16, "Sn–Sn": 3.16}, "neighbours": {"Ca": "4 Ga at 3.16 Å and 8 Sn at 3.33 Å [cuboctahedron]", "Ga": "4 Ca at 3.16 Å and 8 Sn at 3.33 Å [cuboctahedron]", "Sn": "4 Sn at 3.16 Å, 4 Ca at 3.33 Å and 4 Ga at 3.33 Å"}, "lowest_mixture_of_other_formulas": [{"formula": "CaGaSn", "space_group": "P6_3/mmc", "share_of_atoms": 0.75, "formation_energy_eV_per_atom": -0.595, "structure_is_from": "the Materials Project"}, {"formula": "Sn", "share_of_atoms": 0.25}], "energy_above_that_mixture_meV_per_atom": 128}, "notes_on_the_results": {"notes": ["No moments survive from a start with parallel spins."]}, "run_times": {"relaxation_and_ground_state": ["The learned potential PET-MAD, first guess at the structure, which DFT may not use (4 atoms): 10 s on 4 vCPUs (Intel Xeon).", "r²SCAN single point, 3 runs (4 atoms): from 8 s (400 k-points, light settings) to 10 s (400 k-points, spin-polarised, light settings) on 4 vCPUs (Intel Xeon), summing to 27 s.", "r²SCAN relaxation (4 atoms, 400 k-points, 5 steps): 11 s on 4 vCPUs (AMD EPYC).", "r²SCAN relaxation (4 atoms, 2,025 k-points, 5 steps): 8 s on 16 vCPUs (AMD EPYC).", "r²SCAN single point with band energies (4 atoms, 512 k-points, bands at 199 k-points): 22 s on 4 vCPUs (Intel Xeon).", "r²SCAN single point with density of states (4 atoms, 1,728 k-points): 15 s on 4 vCPUs (Intel Xeon).", "r²SCAN+SOC single point with density of states (4 atoms, 1,728 k-points): 13 s on 16 vCPUs (AMD EPYC).", "Together these used 11 vCPU-minutes."]}}